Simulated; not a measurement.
{"formula": "CePa4O10", "space_group": "I4/mmm", "property": "electric field gradients and quadrupole couplings", "method": {"name": "r²SCAN", "program": "dft", "known_error": "In our tests on 74 crystals, none a known magnet or with a U, 83 quadrupole couplings lay typically 10% from the measured ones, but small ones can be far off, and in four salts with nearly degenerate d orbitals Fe's Mössbauer splittings were mostly 1.6 to 3 times too large."}, "notes": ["The gradients are for atoms at rest. Vzz is the tensor's principal value of largest size. A coupling is the size of eQVzz/h, for the isotope's tabulated quadrupole moment Q (Stone, IAEA, INDC(NDS)-0833, 2021). A site's number counts its element's sites in the structure's order.", "Spin–orbit coupling is left out, which can move the gradients at and beside Ce and Pa. In our tests it moved some heavy elements' by next to nothing, and Bi's in Bi₂Se₃ by over half.", "The remaining notes are on the crystal's structure and ground state.", "Few compounds of Pa have been made, so a missing competing phase is likelier than usual.", "r²SCAN leaves the 4f electron of trivalent Ce at the Fermi level, which can make an insulator a metal. A partly filled 4f shell has several states in r²SCAN, and a calculation can end in one that is up to 0.1 eV per atom above the lowest.", "r²SCAN can give a metal moments that are too large, or that the real one lacks, and can choose the wrong order."], "caution": "Some of these results are doubtful; see the notes after them.", "structure": {"cell": {"a": 3.853, "c": 27.444}, "sites": [["Ce", "2a", 0, 0, 0], ["Pa", "4e", 0, 0, 0.2004], ["Pa", "4e", 0, 0, 0.4004], ["O", "4d", 0, 0.5, 0.25], ["O", "8g", 0, 0.5, 0.0548], ["O", "8g", 0, 0.5, 0.1511]], "relaxed_in": "r²SCAN", "starting_structure": "a guess, made by putting other elements into another crystal's structure, and relaxing or resizing it with learned potentials"}, "values": {"sites": {"Ce": {"Vzz_1e21_V_per_m2": null}, "Pa1": {"Vzz_1e21_V_per_m2": null}, "Pa2": {"Vzz_1e21_V_per_m2": null}, "O1": {"Vzz_1e21_V_per_m2": -0.09, "asymmetry": 0.09, "Vzz_axis": "at 50° to its shortest bond (to Pa)", "isotope": "17O", "quadrupole_coupling_size_MHz": 0.056, "highest_NQR_line_MHz": 0.017}, "O2": {"Vzz_1e21_V_per_m2": -1.16, "asymmetry": 0.28, "Vzz_axis": "at right angles to c", "isotope": "17O", "quadrupole_coupling_size_MHz": 0.72, "highest_NQR_line_MHz": 0.213}, "O3": {"Vzz_1e21_V_per_m2": 0.13, "asymmetry": 0.89, "isotope": "17O", "quadrupole_coupling_size_MHz": 0.083, "highest_NQR_line_MHz": 0.022}}}, "ground_state": {"method": "r²SCAN", "program": "dft", "energy_above_hull_meV_per_atom": 18, "magnetic_order": "antiferromagnetic", "kind_of_order_is_decided_in_this_method": false}, "notes_on_the_results": {"notes": ["In 10²¹ V/m², Vzz comes out as −4.43 (asymmetry 0.37) at Ce, +1.01 (asymmetry 0.60) at Pa1 and +4.35 (asymmetry 0.07) at Pa2. That isn't given as a value, since the f shell may be partly filled, and this calculation can't be relied on for which of its orbitals are filled.", "At O1, a coarser mesh of k-points changes the gradient by 7%.", "By Löwdin's projections, O1's p orbital along the axis of Vzz holds 1.60 electrons, and the two across it 1.60 each on average; O2's p orbital along the axis of Vzz holds 1.63 electrons, and the two across it 1.60 each on average; O3's p orbital along the axis of Vzz holds 1.60 electrons, and the two across it 1.60 each on average. These counts move charge from anions to cations, so they compare only between sites with like neighbours, and to about 0.03 electron. In our tests an imbalance of under 0.2 electron followed the gradient poorly.", "The gradients are those of the magnetic state, whose order, uneven filling of the orbitals or slight distortion can give a site a gradient or an asymmetry that the structure's symmetry forbids. Where it makes a site's atoms differ, the largest is given. Vzz runs from −1.16 to −1.05 at O2 and from +0.130 to +0.135 at O3. An NQR line leaves out the hyperfine field of that order, which would split it.", "Where the asymmetry is near 1, Vzz's sign and axis say little.", "The remaining notes are on the crystal's structure and ground state.", "The magnetic order is undecided, since the lowest states are too close to rank with confidence.", "In its magnetic order, a distortion shifts atoms by up to 0.01 Å, which is averaged out in the structure that is given.", "r²SCAN puts the filled 5f levels of protactinium too high and the empty ones too low, which can close a gap. Such salts are usually insulators, so the real crystal may well have a gap.", "Spin–orbit coupling takes the ground state's density of states at the Fermi level from 0.63 to 0.82 per eV per atom. So large a change may come from a sharp peak, and is then unreliable."]}, "run_times": {"this_property": ["r²SCAN single point with electric field gradients, with its SCF unconverged (30 atoms, 315 k-points, spin-polarised): 12 min on 16 vCPUs (Intel Xeon).", "r²SCAN single point with electric field gradients, 3 runs (30 atoms, spin-polarised): from 6.6 min (144 k-points) to 34 min (315 k-points) on 16 vCPUs, summing to 65 min.", "r²SCAN single point, with its SCF unconverged (30 atoms, 324 k-points, spin-polarised): 3.2 min on 16 vCPUs (AMD EPYC).", "r²SCAN single point (30 atoms, 324 k-points, spin-polarised): 30 min on 32 vCPUs (Intel Xeon).", "Together these used 37 vCPU-hours."]}}